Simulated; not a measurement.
{"formula": "NbVCTe2", "space_group": "P3m1", "property": "Bader charges", "method": {"name": "r²SCAN+rVV10, with Bader's analysis of the density", "program": "our DFT code", "known_error": "In our tests on over 100 crystals, our DFT code's and VASP's mean charges of an element differed by 0.01 e in the median, and by about 0.3 e at most, in perchlorates, where our DFT code's match a calculation with all the electrons."}, "notes": ["Sites are numbered by element in the order of the structure's list, and are given only where an element's atoms differ by 0.05 e or more.", "A Bader charge is not an oxidation state: in a salt it's usually smaller, and in an alloy it also counts how the atoms share the space.", "Our own script averages the atoms' charges, and gives any maximum of the density on a bond between two like atoms of a non-metal or metalloid to those atoms.", "Electrons between the atoms, as in an electride, count as an atom's unless the density has a maximum there.", "The values leave out spin–orbit coupling."], "values": {"mean_charges_e": {"Nb": 1.47, "V": 1.31, "C": -1.83, "Te": -0.47}, "charges_of_unlike_sites_e": {"Te1": -0.43, "Te2": -0.51}, "mean_basin_volumes_Å3": {"Nb": 12.7, "V": 9.4, "C": 12.4, "Te": 29.3}}, "structure": {"cell": {"a": 3.336, "c": 9.673}, "sites": [["Nb", "1a", 0, 0, 0], ["V", "1b", "1/3", "2/3", 0.2179], ["C", "1c", "2/3", "1/3", 0.1181], ["Te", "1a", 0, 0, 0.4153], ["Te", "1b", "1/3", "2/3", 0.7871]], "relaxed_in": "r²SCAN+rVV10", "starting_structure": "a calculated one from the Open Quantum Materials Database"}, "ground_state": {"method": "r²SCAN+rVV10", "program": "our DFT code", "energy_above_hull_meV_per_atom": 88, "magnetic_order": "none"}, "run_times": {"this_property": ["Our DFT code, r²SCAN+rVV10 single point with Bader charges (5 atoms, 900 k-points): 30 s on 4 vCPUs (AMD EPYC)."]}}